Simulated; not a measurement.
{"formula": "ZnGa2O4", "space_group": "Fd-3m", "property": "the optical frequencies, with the atoms that move in each", "method": {"name": "lattice dynamics at Γ, starting from the crystal as relaxed in r²SCANh", "program": "our DFT code", "run_in": "r²SCANh", "as_run": ["Our DFT code calculated the vibrations at Γ by perturbation theory in r²SCANh, for the relaxed crystal."], "in_general": "The harmonic frequencies at the zone centre of the primitive cell are calculated in the ground state's own method and magnetic order, for a metal or an insulator. They leave out the longitudinal shift, anharmonicity and the rest of the zone, so they can't show that a crystal is stable. Against 15 or more crystals' measurements, r²SCAN's and HSE06's highest frequency was typically 2 or 3% off, more if soft. Our DFT code gives the force constants, or VASP the forces on displaced atoms, from which our own scripts take them. The scripts impose the crystal's symmetry and the acoustic sum rule, and find the modes."}, "notes": ["Our DFT code calculated the vibrations at Γ by perturbation theory in r²SCANh, for the relaxed crystal."], "structure": {"origin_choice": 2, "cell": {"a": 8.304}, "sites": [["Zn", "8a", 0.125, 0.125, 0.125], ["Ga", "16d", 0.5, 0.5, 0.5], ["O", "32e", 0.2617, 0.2617, 0.2617]], "relaxed_in": "r²SCANh", "starting_structure": "a calculated one from the Materials Project"}, "values": {"lowest_optical_vibration_at_Γ_in_cm⁻¹": 136, "highest_vibration_at_Γ_without_the_longitudinal_shift_in_cm⁻¹": 725}, "notes_on_the_results": {"notes": ["Optical vibrations at Γ in cm⁻¹, each with the element that has the largest share of its kinetic energy: 136 (×3, 94% Ga), 177 (×3, 55% Zn), 187 (×3, 95% Zn), 223 (×2, 99% Ga), 334 (×3, 100% O), 335 (×3, 71% Ga), 373 (×2, 100% O), 401 (×3, 67% O), 411 (99% Ga), 428 (×3, 94% O), 471 (×3, 95% O), 563 (×2, 99% O), 568 (×3, 91% O), 619 (×3, 99% O), 709 (99% O), 725 (100% O). In a polar crystal these are the transverse frequencies.", "Each element's frequency in cm⁻¹, if one of its atoms moved in every primitive cell, all in step, with the other atoms held, as a root mean square over sites and directions: Zn 213, Ga 268 and O 492. The root mean square of all the frequencies at Γ, with the three acoustic ones as zero, is 407 cm⁻¹."]}, "run_times": {"this_calculation": ["Our DFT code, r²SCANh DFPT Γ-point phonons with their ground state (14 atoms, 4×4×4 k-mesh): 6.5 min on 16 vCPUs (Intel Xeon)."]}}